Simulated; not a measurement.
{"formula": "LaMgCu2Al", "space_group": "I-4m2", "property": "optical response and colour of a metal", "method": {"name": "r²SCAN", "program": "dft", "known_error": "In our tests on 21 metals, its reflectance near 633 nm missed the measured one by 4 percentage points in the median, but by 19 to 28 in copper, TiN and AuAl₂, and in an earlier test by 38 in VN."}, "notes": ["The spectrum is that of independent particles, without local fields or spin–orbit coupling. The free electrons' damping isn't calculated, but taken as 0.1 eV. The transitions between bands are smeared by 0.1 eV, and their lifetimes, which would smooth peaks and dips, are left out.", "A reflectance is a flat surface's at normal incidence, and the colour is that of its mirror reflection in daylight. They and ε are means over polarisations. The film is free-standing and has that mean ε, and the sunlight is AM1.5G. The sphere is far smaller than the wavelength, and a value for a range is a mean over photon energy. The dip is the lowest clear local minimum from 390 to 750 nm, and its place is only rough.", "r²SCAN puts the filled d bands of Cu too high, so any transitions from them begin too low, in a true metal by some tenths of an eV. r²SCAN misplaces the f levels of La, so the transitions from or to them are unreliable.", "The lowest plasmon is taken as the first energy at which ε₁ rises through zero with an ε₂ under 2, or under 5 if that zero is sharp. The strongest peak of energy loss can lie far higher. Over 8 eV ε₁ often grazes zero, so the plasmon can be many eV wide, and another zero could have counted. Its energy hasn't been tested against measurement."], "values": {"unscreened_plasma_energy_of_free_electrons_eV": 4.98, "least_unscreened_plasma_energy_over_polarisations_eV": 4.32, "polarisation_of_plasmon_and_onset": "across c", "lowest_plasmon_eV": 12.3, "interband_onset_eV": null, "reflectance_percent": {"450 nm": 52, "550 nm": 61, "633 nm": 61, "650 nm": 60}, "permittivity_at_633_nm": {"ε1": -7.0, "ε2": 17}, "dip_in_reflectance": {"wavelength_nm": 420, "reflectance_percent": 45}, "interband_ε2": {"0.5 eV": 98, "0.75 eV": 63, "1 eV": 27, "1.25 eV": 20, "1.5 eV": 14, "2 eV": 16, "3 eV": 9.6, "5 eV": 6.0}, "plasmonic_quality_−ε1/ε2_at_633_nm": 0.42, "colour_CIELAB": {"L*": 82, "a*": -3, "b*": 8, "C*": 9}, "sunlight_absorbed_by_an_opaque_piece_percent": 33, "daylight_through_a_10_nm_film_percent": 30, "width_of_hyperbolic_range_eV": 0.0, "absorption_of_a_small_sphere_in_water_um2_per_um3": {"400 to 700 nm": 23, "700 to 1350 nm": 5.6}, "mean_interband_ε2_from_800_to_2500_nm": 39}, "structure": {"cell": {"a": 4.201, "c": 11.211}, "sites": [["La", "2a", 0, 0, 0], ["Mg", "2c", 0, 0.5, 0.25], ["Cu", "4e", 0, 0, 0.3885], ["Al", "2d", 0, 0.5, 0.75]], "relaxed_in": "r²SCAN", "starting_structure": "a calculated one from the Alexandria database"}, "ground_state": {"method": "r²SCAN", "program": "dft", "energy_above_hull_meV_per_atom": 65, "magnetic_order": "none"}, "notes_on_the_results": {"notes": ["The free electrons' plasma energy is 4.98 eV (5.3 across c and 4.3 along c). The plasmon is given for light polarised across c, where the crystal conducts best. With the transitions between bands, the lowest plasmon lies at 12.30 eV, where that polarisation's ε₁ rises through zero and ε₂, with the free electrons' part, is 0.53.", "For light polarised across c, the ε₂ of the transitions between bands is already over 1 at 0.3 eV, the lowest energy that is looked at, so no onset is given. A clear window, in which it stays under 1 just above the plasmon, is looked for only where the plasmon lies under 5 eV.", "At 633 nm, depending on the polarisation, it reflects 63% across c and 57% along c, a contrast of 6 points.", "Between 0.5 and 5 eV, a small sphere of it in water absorbs with its most prominent peak at 2.80 eV, where its cross-section for each volume is 37 μm² per μm³ and ε is −2.8 + 7.9i for the polarisation that absorbs most. By 5 eV that cross-section has risen further, to 81. The sphere's plasmon needs ε₁ near −3.5 and a small ε₂."]}, "run_times": {"this_property": ["r²SCAN single point with independent-particle optics (5 atoms, 576 k-points, 75 bands, k·p interpolation between the k-points): 56 s on 4 vCPUs (AMD EPYC)."]}}